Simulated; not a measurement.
{"formula": "CaPdBN", "space_group": "P4/nmm", "property": "Seebeck coefficient against doping and temperature", "of": {"carriers": "holes"}, "method": {"name": "Boltzmann equation at a constant relaxation time, on HSE06's bands with spin–orbit coupling, as our own script fitted them to its levels and r²SCAN's", "program": "The DFT code and BoltzTraP2 26.3.1", "known_error": "In our tests on five undoped semimetals at 300 K, it had the wrong sign in two, and missed the measured coefficients by 8 to 79 μV/K, while it gave another, Fe₂VAl, a false gap of about 1 eV. In later tests with the DFT code on ScAs and WSi₂, whose bands overlap by over 1 eV, it had the right signs, and missed their small coefficients by up to 7 μV/K. Our only test on a doped crystal whose bands overlap by over 0.1 eV in r²SCAN was Cu₃SbSe₄, which is really a semiconductor, and there it missed measured coefficients by up to 370 μV/K."}, "notes": ["BoltzTraP2 interpolated the bands from 690 k-points that symmetry leaves distinct, and misses further points near the edges by about 2 meV.", "The undoped values hang on the gap, and the coefficient above all on the assumption that electrons and holes have the same relaxation time.", "Each mass is that of one parabolic band with as many holes and the same conductivity or Seebeck coefficient. Those are of the holes alone, and count the undoped crystal's own among them.", "While one sign of carrier conducts, the coefficient depends on how the relaxation time changes with energy, and not on its length. The second set of values has scattering in proportion to the density of states, which in doped crystals missed measurements by more, nearly always falling short, and sometimes had the wrong sign.", "The highest power factor is sought among the dopings of 10¹⁷ to 10²¹ per cm³ that give the coefficient the carriers' own sign, and leave the Fermi level within 0.5 eV of the gap.", "Doping only moves the Fermi level in the static crystal's bands, which is crude at 10²¹ per cm³. Phonon drag and polarons are left out, and whether the crystal can be so doped or so heated isn't calculated."], "caution": "Some of these results are doubtful; see the notes after them.", "structure": {"origin_choice": 2, "cell": {"a": 3.76, "c": 7.617}, "sites": [["Ca", "2c", 0.25, 0.25, 0.3414], ["Pd", "2a", 0.75, 0.25, 0], ["B", "2c", 0.25, 0.25, 0.8323], ["N", "2c", 0.25, 0.25, 0.6538]], "relaxed_in": "r²SCAN", "starting_structure": "a calculated one from the Materials Cloud three-dimensional crystals database, as copied in the data set Massive Atomic Diversity"}, "values": {"net_doping_per_cm3": [1e+18, 1e+19, 1e+20, 1e+21], "seebeck_coefficient_microvolt_per_K": {"300 K": [-33, 4, 139, 39], "600 K": [-26, -14, 87, 78], "900 K": [-21, -16, 37, 104]}, "seebeck_coefficient_with_scattering_by_density_of_states_microvolt_per_K": {"300 K": [-80, -68, 53, 27], "600 K": [-56, -52, -4, 54], "900 K": [-30, -28, -6, 70]}, "seebeck_coefficient_by_axis_microvolt_per_K": {"a": {"300 K": [-31, 7, 140, 40], "600 K": [-21, -9, 91, 79], "900 K": [-14, -8, 44, 104]}, "c": {"300 K": [-80, -48, 101, 29], "600 K": [-129, -121, -28, 59], "900 K": [-172, -169, -131, 67]}}, "conductivity_over_relaxation_time_1e18_per_ohm_m_s": {"300 K": [5.3, 5.1, 11, 90], "600 K": [15, 15, 17, 88], "900 K": [29, 29, 29, 88]}, "conductivity_over_relaxation_time_by_axis_1e18_per_ohm_m_s": {"a": {"300 K": [7.5, 7.3, 15, 130], "600 K": [22, 22, 25, 130], "900 K": [41, 41, 42, 130]}, "c": {"300 K": [0.71, 0.67, 1.1, 4.8], "600 K": [2.1, 2.0, 1.7, 4.8], "900 K": [4.2, 4.1, 3.5, 4.8]}}, "undoped_seebeck_coefficient_microvolt_per_K": {"300 K": -38, "600 K": -27, "900 K": -22}, "undoped_seebeck_coefficient_with_scattering_by_density_of_states_microvolt_per_K": {"300 K": -81, "600 K": -56, "900 K": -30}, "undoped_seebeck_coefficient_by_axis_microvolt_per_K": {"a": {"300 K": -35, "600 K": -22, "900 K": -14}, "c": {"300 K": -83, "600 K": -130, "900 K": -173}}, "undoped_conductivity_over_relaxation_time_1e18_per_ohm_m_s": {"300 K": 5.3, "600 K": 15, "900 K": 29}, "undoped_conductivity_over_relaxation_time_by_axis_1e18_per_ohm_m_s": {"a": {"300 K": 7.6, "600 K": 22, "900 K": 41}, "c": {"300 K": 0.72, "600 K": 2.1, "900 K": 4.2}}, "undoped_carriers_of_each_sign_per_cm3": {"300 K": 1.8e+19, "600 K": 6.1e+19, "900 K": 1.3e+20}, "fermi_level_below_the_valence_band_top_eV": {"300 K": [-0.01, -0.01, 0.05, 0.24], "600 K": [-0.03, -0.02, 0.02, 0.23], "900 K": [-0.03, -0.03, 0.01, 0.22]}, "conductivity_mass_in_electron_masses": {"300 K": [0.28, 0.28, 0.28, 0.31], "600 K": [0.29, 0.29, 0.29, 0.32], "900 K": [0.31, 0.31, 0.31, 0.33]}, "seebeck_mass_in_electron_masses": {"300 K": [1.4, 1.4, 1.5, 1.3], "600 K": [1.5, 1.5, 1.5, 1.4], "900 K": [1.4, 1.4, 1.4, 1.4]}, "highest_power_factor_over_relaxation_time_1e10_W_per_m_K2_s": {"300 K": 28, "600 K": 62, "900 K": 94}, "doping_at_that_power_factor_per_cm3": {"300 K": 3e+20, "600 K": 5e+20, "900 K": 1e+21}, "seebeck_coefficient_at_that_power_factor_microvolt_per_K": {"300 K": 102, "600 K": 110, "900 K": 105}, "gap_of_these_bands_eV": 0.0}, "ground_state": {"method": "r²SCAN", "program": "dft", "energy_above_hull_meV_per_atom": 11, "magnetic_order": "none"}, "notes_on_the_results": {"notes": ["The bands are r²SCAN's, corrected by a fit to HSE06's own levels at 43 k-points. Near the edges the fit misses a point that is left out of it by about 7 meV, on average.", "The bands have next to no gap or overlap, against an overlap of 0.22 eV in r²SCAN with spin–orbit coupling. A narrow gap or an overlap can change much with the method, and these results with it.", "Within 0.3 eV of their top, the valence bands have maxima at a point near k = (0.21, 0.21, 0) (4 valleys). Here k is in the reciprocal axes of the conventional cell. Valleys with a barrier of under 15 meV between them count as one.", "If the real crystal has a gap, even HSE06 may leave it too narrow or closed, since the structure was relaxed without one, which can move the bonds that set it.", "The undoped crystal's own electrons and holes change the coefficient by 10 μV/K or more up to 10²⁰ per cm³ at 300 K, up to 10²⁰ at 600 K and up to 10²⁰ at 900 K, and the second set's often at heavier doping and lower temperature too. Those values, of which some even have their sign reversed, hang on the gap, and on giving electrons and holes the same relaxation time.", "The values without an axis are for grains of all orientations side by side. It can conduct under 5% as well along c as it does at best, so the coefficient there is of little use, and a few carriers of the other sign can set it.", "The remaining notes are on the crystal's structure and ground state.", "The ground state's bands, in r²SCAN, touch or overlap only slightly, and that functional can close a real gap."]}, "run_times": {"this_property": ["r²SCAN+SOC single point with band energies, 10 runs (8 atoms, 486 k-points): from 11 s (bands at 27 k-points) to 37 s (bands at 180 k-points) on 16 vCPUs (AMD EPYC), summing to 3.2 min.", "Gaussian-process model of a hybrid's correction to the bands, 3 runs: 1 to 2 s each on 4 vCPUs (AMD EPYC), summing to 4 s.", "HSE06+SOC single point with band energies, 2 runs (8 atoms, 75 k-points, light settings): 66 s (bands at 18 k-points) and 66 s (bands at 13 k-points) on 16 vCPUs (AMD EPYC).", "BoltzTraP2, band interpolation and Boltzmann transport (8 atoms, 4 bands, 690 irreducible k-points): 21 s on 4 vCPUs (AMD EPYC).", "BoltzTraP2, band interpolation and search for valleys (8 atoms, 4 bands, 690 irreducible k-points): 21 s on 4 vCPUs (AMD EPYC).", "Together these used 90 vCPU-minutes."]}}